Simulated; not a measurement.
{"formula": "Sc2WMoC3", "space_group": "Cm", "property": "orbital make-up of the electronic states", "method": {"name": "r²SCAN, with Löwdin's projections of the states", "program": "our DFT code", "known_error": "In our tests on 61 crystals, our DFT code and VASP agreed within 0.05 eV on a centre and 1 point on a share nine times in ten, but another choice of orbitals often changes a share by 10 to 60% of itself, and typically moves a centre by 0.1 eV, or by 0.3 for an early metal's d and 0.7 for a metal's p."}, "notes": ["Our DFT code projects the states on free atoms' orbitals, made orthogonal by Löwdin's method, and our own script averages over energy, so counts and shares are approximate.", "A shell's centre is the mean energy of the middle 80% of its filled states, over all its element's atoms, and its marks are the means around their 10% and 90% points. Its count includes its share of the bonds, so a formally empty shell has one too.", "Energies are from the Fermi level, and states are counted down to −17 eV. A shell may have gaps between its marks, so its centre is a mean and needn't be a level. Weight in a distant band can pull a mark far out, and the centre too.", "Densities of states are of both spins, and are converged to about 5%, except beside narrow peaks and in dips. Those at the Fermi level are averaged over about 0.1 eV, so beside a steep edge they take in its tail.", "The rest of the states lies in shells that aren't named, such as most elements' outer s, or in no orbital, as between the atoms. Most metals' empty p shells aren't projected on, so their neighbours' counts and shares take in part of that weight.", "The d shell of Sc is wide enough to take in part of the neighbours' states, so its weight in the filled states and at the Fermi level can be too high.", "These states are calculated without spin–orbit coupling, which would split W 5d."], "values": {"filled_shells": {"Sc 3d": {"electrons_per_atom": 1.8, "centre_eV": -2.75, "lower_mark_eV": null, "upper_mark_eV": -0.6}, "W 5d": {"electrons_per_atom": 4.7, "centre_eV": -3.6, "lower_mark_eV": null, "upper_mark_eV": -0.8}, "Mo 4d": {"electrons_per_atom": 5.0, "centre_eV": -3.32, "lower_mark_eV": null, "upper_mark_eV": -0.7}, "C 2p": {"electrons_per_atom": 3.3, "centre_eV": -3.86, "lower_mark_eV": -5.7, "upper_mark_eV": -1.9}}, "states_at_the_fermi_level_per_eV_per_atom": 0.29, "mean_states_per_eV_per_atom_in_ranges_from_the_fermi_level": {"−1.5 to 0 eV": 0.44, "−0.3 to 0 eV": 0.23, "0 to 0.3 eV": 0.41, "0 to 1.5 eV": 0.4}, "shares_at_the_fermi_level_percent": {"Mo 4d": 29, "W 5d": 26, "Sc 3d": 24, "C 2p": 15, "the rest": 7}, "states_at_the_fermi_level_per_eV_per_atom_of_its_element": {"Sc 3d": 0.24, "W 5d": 0.52, "Mo 4d": 0.59, "C 2p": 0.099}}, "structure": {"cell": {"a": 10.96, "b": 3.192, "c": 5.464, "beta": 108.07}, "sites": [["Sc", "2a", 0, 0, 0], ["Sc", "2a", 0.2322, 0, 0.6871], ["W", "2a", 0.4665, 0, 0.5065], ["Mo", "2a", 0.7648, 0, 0.1743], ["C", "2a", 0.3705, 0, 0.0991], ["C", "2a", 0.6159, 0, 0.8395], ["C", "2a", 0.8639, 0, 0.5858]], "relaxed_in": "r²SCAN", "starting_structure": "a calculated one from the Open Quantum Materials Database"}, "ground_state": {"method": "r²SCAN", "program": "our DFT code", "energy_above_hull_meV_per_atom": 0, "magnetic_order": "none"}, "notes_on_the_results": {"notes": ["Part of Sc 3d lies far down, among the s bands, which pull its lower mark down to −8.5 eV, so that isn't given as a value.", "Part of W 5d lies far down, among the s bands, which pull its lower mark down to −8.6 eV, so that isn't given as a value.", "Part of Mo 4d lies far down, among the s bands, which pull its lower mark down to −8.0 eV, so that isn't given as a value.", "Within 1.5 eV of the Fermi level the density of states, per eV and atom and averaged over about 0.1 eV, is highest (0.58) at −1.30 eV. It stays above half of that from −1.98 to −0.38 eV, which reaches beyond those 1.5 eV. Within 1.5 eV of the Fermi level it is lowest (0.23) at −0.20 eV."]}, "run_times": {"this_property": ["Our DFT code, r²SCAN single point with density of states (7 atoms, 1,008 k-points, 5,733-point k-mesh for the density of states): 57 s on 16 vCPUs (AMD EPYC)."]}}